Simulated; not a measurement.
{"formula": "HfMn2Ge2", "space_group": "I4/mmm", "property": "magnetocrystalline anisotropy and orbital moments", "method": {"name": "r²SCAN with spin–orbit coupling, in the projected form, by second variation, summed by tetrahedra", "program": "dft", "known_error": "On 20 ferromagnetic metals in our tests, given their measured structures and orders, it had the measured easy direction for 16 and the anisotropy constant within a factor of two for 10, but another order can reverse its sign. r²SCAN has no unique form for spins that can tilt. On 60 random magnets with small cells, in the DFT code but with smearing, older PAW data and coarser k-meshes, the spin–orbit part in its multicollinear form, which we trust less, differed from the projected form's by a median of 21%, and had the other sign for 6. In the projected form, second variation came within 10% of self-consistent runs for 56 of the 58 of those that had both."}, "notes": ["The anisotropy field is 2K/M, the magnetic hardness is √(K/μ₀M²), and the bound on the energy product is for a coercivity as large as that field.", "With so heavy an element, second variation can be a third off a self-consistent result.", "The anisotropy is for 0 K, and includes the dipolar energy. We haven't tested the orbital moments against measurements.", "The remaining notes are on the crystal's structure and ground state.", "r²SCAN can give a metal moments that are too large, or that the real one lacks, and can choose the wrong order."], "structure": {"cell": {"a": 3.753, "c": 10.94}, "sites": [["Hf", "2a", 0, 0, 0], ["Mn", "4d", 0, 0.5, 0.25], ["Ge", "4e", 0, 0, 0.3901]], "relaxed_in": "r²SCAN", "starting_structure": "a calculated one from the Open Quantum Materials Database"}, "values": {"anisotropy_constant_MJ_per_m3": 0.77, "anisotropy_energy_meV_per_magnetic_atom": 0.18, "easy_axis": "c", "direction_is_clear_of_the_k_point_error": true, "anisotropy_field_T": 2.6, "magnetic_hardness_parameter": 1.31, "bound_on_the_energy_product_kJ_per_m3": 112, "spin_magnetisation_T": 0.75, "orbital_moments_μB": {"spins along c": {"Hf": 0.006, "Mn": 0.02}, "spins along a": {"Hf": -0.028, "Mn": 0.038}}}, "ground_state": {"method": "r²SCAN", "program": "dft", "energy_above_hull_meV_per_atom": 110, "magnetic_order": "ferromagnetic"}, "notes_on_the_results": {"notes": ["Spin–orbit coupling is added to the collinear state by second variation. In r²SCAN the spin moments within atomic spheres are Hf −0.15, Mn 2.63, Ge −0.07 μB.", "The easy axis is c. Spins at right angles to it, along a, cost 0.184 meV per magnetic atom more, so K = 0.77 MJ/m³.", "In meV per magnetic atom, the energy along a less that along c is made of +0.264 from spin–orbit coupling in second variation with smearing, +0.001 from removing the smearing and −0.081 from the dipolar fields between the atoms (without a sample's shape). Half the change in each element's spin–orbit energy is Hf +0.047, Mn +0.211, Ge −0.001. That splits what two elements cause together equally between them, and would add up to the first part if second order were exact.", "Orbital moments are means over a site's atoms, projected on orthogonalised (Löwdin) atomic orbitals, in second variation, and positive where parallel to the atom's spin.", "The dipolar part is summed over the spin density of the run without spin–orbit coupling. It leaves out each atom's field on itself, taking an atom to be all the points that lie nearest to it. With touching spheres as the atoms, it would be −0.079 meV per magnetic atom, in place of −0.081.", "In its projected form, r²SCAN sees the spin density only along the direction that is being tested, so a tilt of the spins away from that direction has no exchange field.", "The finest k-mesh has 4,096 points. The directions' energies are summed on it by tetrahedra, which have no smearing but converge more slowly with the k-mesh. The density, the spin and orbital moments and the elements' shares have a Gaussian smearing of 0.1 eV. The PAW data and the cutoff, of 528 eV, are the defaults of the DFT code."]}, "run_times": {"this_property": ["r²SCAN single point (5 atoms, 512 k-points, spin-polarised): 16 s on 4 vCPUs (Intel Xeon).", "NumPy and SciPy, dipolar sum over the spin density: 4 s on 4 vCPUs (Intel Xeon).", "r²SCAN single point with force-theorem magnetic anisotropy, continued from the converged state, 2 runs (5 atoms, 512 k-points, spin-polarised): 40 s and 2.0 min (4,096-point k-mesh for the non-self-consistent bands) on 4 vCPUs (Intel Xeon).", "Together these used 12 vCPU-minutes."]}}